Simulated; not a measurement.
{"material": "amorphous Ta₀.₇P₀.₃O₂.₅ on InGaSb₂", "family": "amorphous insulators on silicon, germanium and other cubic channels", "design": {"channel": "InGaSb2", "host": "Ta", "guest": "P", "share": 0.3, "nitrogen": 0}, "what": "one periodic stack of amorphous Ta₀.₇P₀.₃O₂.₅ and InGaSb₂(001), with two interfaces", "formula": "Ga24In24Ta32O127P14Sb40", "method": "A stack is periodic, with two abrupt interfaces on InGaSb₂(001), and has no native oxide, interlayer, hydrogen or fixed charge. Both of the channel's faces end in Ga and In. The insulator has just enough extra anions to take the electrons of the faces' cut bonds. The channel is an unstrained, ordered cell of eight atoms, and not a random alloy. The insulator was melted and quenched between the faces by the learned potential PET-MAD, with every mass set to 25 u, under restraints that keep the channel whole, its back bonds free of anions, the anions apart and the film unpolarised. Then r²SCAN relaxed it for up to about eight steps at one k-point, with the channel's inner planes held, and lined up the two sides by the potentials at their atoms. The insulator's edges are medians over 6 cells of the glass alone, which PET-MAD quenched and r²SCAN relaxed. They are from PBE0 with 1/ε∞ of exact exchange, in one snapshot of PET-MAD's zero-point and 300 K vibrations. The channel's edges are HSE06's at r²SCAN's lattice, with the valence edge raised as spin–orbit coupling raises r²SCAN's. The code is our DFT code, but for the channel's lattice and spin–orbit shift and the glass's ε∞, which are VASP's.", "check_against_measurements": {"summary": "This method failed its check, against internal photoemission from one group on 12 channels and photoemission from seven groups on silicon. Between channels, a change in the insulator's conduction edge over the channel's valence edge was 0.68 eV off (root mean square), where 0.5 was allowed and predicting no change gives 0.70. A change of insulator was 0.69 eV off for electrons, against 0.64, and 0.87 for holes, against 0.92. Without silica, both were about twice as far off as predicting no change. Against internal photoemission, the conduction edges of insulators other than silica lay 0.5 eV too low on silicon, on average, and 0.5 eV too high on germanium. Barriers for holes were 0.7 eV too high on average, and Al₂O₃'s and HfO₂'s on silicon 0.9 to 2.3 eV too high. Nine of the alloy channels weren't compared, SiGe among them. The channel's gap, which the barrier for electrons subtracts, is unchecked, as are the density, the permittivity and the bonds.", "properties": {}}, "caveats": ["The potential feels no long-range field, and it sets where the ions near the interface end up, and so the interface's dipole. Melting eight pairs again in r²SCAN moved their mean barriers by up to 0.7 eV, and the standard errors leave that out.", "A stack has a gap if r²SCAN gives it over 0.3 eV at its one k-point. The others are averaged in, and the mean is unsound if they are the majority.", "By our own rule, a cell is partly crystallised if its cations' strongest Bragg peak is over half a perfect crystal's. Glassy ones have 0.15 to 0.4 of it, and some lie between.", "The hybrid's gaps of these glasses can miss those of real films by about 2 eV either way. Silica's is 9.9 eV against a measured 8.9 (Afanas'ev and Stesmans, 2000)."], "caution": "Some of these results are doubtful; see the notes after them.", "this_stack": {"electron_barrier_ev": 1.943, "hole_barrier_ev": 4.016, "r2scan_gap_at_one_k_point_ev": 1.053}, "mean_of_all_stacks": {"electron_barrier_ev": 1.949, "hole_barrier_ev": 4.01, "percent_with_a_gap": 90.0}, "partly_crystallised": false, "strongest_bragg_peak_of_the_cations": 0.152, "mean_atom_of_the_channel_faces": {"bonds_to_insulator_anions": 2.312, "bonds_to_insulator_cations": 0.062, "bonds_along_the_face": 0.0, "share_with_under_four_bonds": 0.0}, "largest_force_left_ev_angstrom": 0.107, "quench_ps": 14.1, "structure_from_learned_potential": {"lattice_angstrom": [[12.697, 0.0, 0.0], [0.0, 12.697, 0.0], [0.0, 0.0, 34.346]], "sites_fractional": [["Ga", 0.9739, 0.0866, 0.4792], ["In", 0.2819, 0.2748, 0.4647], ["Ga", 0.9779, 0.4828, 0.4526], ["In", 0.2547, 0.7629, 0.4648], ["Ga", 0.4801, 0.9663, 0.4463], ["In", 0.7706, 0.2568, 0.4581], ["Ga", 0.4778, 0.4894, 0.4635], ["In", 0.813, 0.7484, 0.4636], ["Sb", 0.13, 0.3762, 0.4155], ["Sb", 0.3795, 0.1264, 0.4125], ["Sb", 0.1095, 0.8857, 0.4212], ["Sb", 0.3829, 0.6288, 0.4173], ["Sb", 0.6132, 0.3743, 0.419], ["Sb", 0.8908, 0.1231, 0.4103], ["Sb", 0.6367, 0.8568, 0.4172], ["Sb", 0.8913, 0.6218, 0.4054], ["Ga", 0.0096, 0.255, 0.369], ["In", 0.2419, 0.9928, 0.3706], ["Ga", 0.0178, 0.7622, 0.3695], ["In", 0.2552, 0.5061, 0.3692], ["Ga", 0.5013, 0.251, 0.37], ["In", 0.7459, 0.9943, 0.3691], ["Ga", 0.5049, 0.7478, 0.3707], ["In", 0.7407, 0.4937, 0.3688], ["Sb", 0.1164, 0.125, 0.3235], ["Sb", 0.3836, 0.375, 0.3235], ["Sb", 0.1164, 0.625, 0.3235], ["Sb", 0.3836, 0.875, 0.3235], ["Sb", 0.6164, 0.125, 0.3235], ["Sb", 0.8836, 0.375, 0.3235], ["Sb", 0.6164, 0.625, 0.3235], ["Sb", 0.8836, 0.875, 0.3235], ["Ga", 0.0, 0.0, 0.2773], ["In", 0.25, 0.25, 0.2773], ["Ga", 0.0, 0.5, 0.2773], ["In", 0.25, 0.75, 0.2773], ["Ga", 0.5, 0.0, 0.2773], ["In", 0.75, 0.25, 0.2773], ["Ga", 0.5, 0.5, 0.2773], ["In", 0.75, 0.75, 0.2773], ["Sb", 0.1164, 0.375, 0.2311], ["Sb", 0.3836, 0.125, 0.2311], ["Sb", 0.1164, 0.875, 0.2311], ["Sb", 0.3836, 0.625, 0.2311], ["Sb", 0.6164, 0.375, 0.2311], ["Sb", 0.8836, 0.125, 0.2311], ["Sb", 0.6164, 0.875, 0.2311], ["Sb", 0.8836, 0.625, 0.2311], ["Ga", 0.0, 0.25, 0.1848], ["In", 0.25, 0.0, 0.1848], ["Ga", 0.0, 0.75, 0.1848], ["In", 0.25, 0.5, 0.1848], ["Ga", 0.5, 0.25, 0.1848], ["In", 0.75, 0.0, 0.1848], ["Ga", 0.5, 0.75, 0.1848], ["In", 0.75, 0.5, 0.1848], ["Sb", 0.1164, 0.125, 0.1386], ["Sb", 0.3836, 0.375, 0.1386], ["Sb", 0.1164, 0.625, 0.1386], ["Sb", 0.3836, 0.875, 0.1386], ["Sb", 0.6164, 0.125, 0.1386], ["Sb", 0.8836, 0.375, 0.1386], ["Sb", 0.6164, 0.625, 0.1386], ["Sb", 0.8836, 0.875, 0.1386], ["Ga", 0.9999, 0.9991, 0.092], ["In", 0.2497, 0.2475, 0.0956], ["Ga", 0.9971, 0.5035, 0.0925], ["In", 0.2572, 0.7434, 0.0927], ["Ga", 0.503, 0.9949, 0.0909], ["In", 0.7546, 0.2478, 0.0923], ["Ga", 0.4936, 0.5102, 0.0938], ["In", 0.7488, 0.7511, 0.0888], ["Sb", 0.1124, 0.3683, 0.0534], ["Sb", 0.3876, 0.1308, 0.0525], ["Sb", 0.1324, 0.8815, 0.0496], ["Sb", 0.3988, 0.6399, 0.0417], ["Sb", 0.6209, 0.3904, 0.0533], ["Sb", 0.9076, 0.1439, 0.0466], ["Sb", 0.6331, 0.8915, 0.0387], ["Sb", 0.8894, 0.6284, 0.0419], ["Ga", 0.0357, 0.2523, 0.9881], ["In", 0.2338, 0.0456, 0.0002], ["Ga", 0.0593, 0.7241, 0.0058], ["In", 0.281, 0.4663, 0.0157], ["Ga", 0.5181, 0.267, 0.0051], ["In", 0.7801, 0.038, 0.9937], ["Ga", 0.4922, 0.8035, 0.9886], ["In", 0.7622, 0.4857, 0.9997], ["O", 0.0567, 0.0405, 0.599], ["O", 0.9861, 0.1633, 0.9486], ["O", 0.3516, 0.476, 0.5592], ["O", 0.015, 0.0162, 0.8996], ["O", 0.1373, 0.905, 0.8416], ["O", 0.2416, 0.7153, 0.8327], ["O", 0.313, 0.1863, 0.7438], ["O", 0.567, 0.1553, 0.622], ["O", 0.7445, 0.7386, 0.813], ["P", 0.9628, 0.0835, 0.6213], ["Ta", 0.9292, 0.5361, 0.6469], ["O", 0.5469, 0.0082, 0.845], ["O", 0.7126, 0.5202, 0.9438], ["O", 0.7923, 0.1024, 0.7024], ["Ta", 0.4959, 0.6907, 0.8938], ["O", 0.5378, 0.321, 0.5402], ["O", 0.6849, 0.9984, 0.6422], ["Ta", 0.7042, 0.8003, 0.7599], ["O", 0.2328, 0.9383, 0.599], ["P", 0.6382, 0.6089, 0.5239], ["Ta", 0.6572, 0.3839, 0.5611], ["O", 0.607, 0.3056, 0.9621], ["Ta", 0.1387, 0.9719, 0.5553], ["O", 0.554, 0.8034, 0.7742], ["O", 0.6192, 0.7779, 0.8859], ["Ta", 0.1876, 0.6818, 0.6555], ["P", 0.1463, 0.7661, 0.9193], ["O", 0.6998, 0.6656, 0.4929], ["O", 0.2357, 0.8326, 0.9024], ["O", 0.8108, 0.5991, 0.6224], ["O", 0.6143, 0.6792, 0.5583], ["Ta", 0.7419, 0.6622, 0.6681], ["Ta", 0.7184, 0.8655, 0.9107], ["O", 0.0735, 0.3891, 0.5193], ["O", 0.0571, 0.2124, 0.4869], ["Ta", 0.8024, 0.1894, 0.5501], ["Ta", 0.5631, 0.4644, 0.6572], ["Ta", 0.3388, 0.5812, 0.7108], ["O", 0.2864, 0.0029, 0.6952], ["P", 0.7245, 0.2752, 0.9538], ["O", 0.629, 0.9731, 0.9343], ["O", 0.7449, 0.3247, 0.9132], ["Ta", 0.0949, 0.497, 0.9462], ["O", 0.0425, 0.7911, 0.8974], ["Ta", 0.4884, 0.2605, 0.8779], ["P", 0.9981, 0.3021, 0.5071], ["O", 0.2164, 0.6962, 0.6007], ["O", 0.8449, 0.8936, 0.8823], ["P", 0.1451, 0.4032, 0.8036], ["O", 0.0317, 0.4394, 0.8085], ["O", 0.2189, 0.8242, 0.6637], ["O", 0.172, 0.4504, 0.8895], ["O", 0.7765, 0.9365, 0.7912], ["O", 0.4751, 0.1209, 0.6962], ["O", 0.3636, 0.0787, 0.6328], ["O", 0.0746, 0.605, 0.8499], ["O", 0.9097, 0.9812, 0.9595], ["Ta", 0.783, 0.9499, 0.6743], ["O", 0.0525, 0.6204, 0.6485], ["Ta", 0.2438, 0.3008, 0.7167], ["Ta", 0.9928, 0.9028, 0.8625], ["O", 0.4392, 0.1773, 0.8353], ["O", 0.5302, 0.3276, 0.6673], ["P", 0.436, 0.8091, 0.7597], ["Ta", 0.0244, 0.5273, 0.5469], ["O", 0.861, 0.7502, 0.7604], ["O", 0.7977, 0.3267, 0.9842], ["O", 0.9889, 0.6777, 0.5533], ["O", 0.5484, 0.1185, 0.9915], ["O", 0.9396, 0.0187, 0.8223], ["O", 0.9238, 0.2308, 0.7284], ["P", 0.0215, 0.7557, 0.5208], ["O", 0.3963, 0.2796, 0.5976], ["O", 0.7477, 0.2974, 0.5889], ["O", 0.3025, 0.69, 0.5174], ["Ta", 0.2879, 0.858, 0.8458], ["O", 0.376, 0.8832, 0.4729], ["O", 0.8953, 0.6079, 0.8142], ["O", 0.6884, 0.5104, 0.6768], ["P", 0.0044, 0.0439, 0.9442], ["O", 0.4748, 0.5493, 0.6866], ["O", 0.1688, 0.2589, 0.9064], ["O", 0.7424, 0.157, 0.9525], ["O", 0.9629, 0.4805, 0.5923], ["O", 0.9215, 0.0036, 0.6512], ["O", 0.4334, 0.8544, 0.6323], ["O", 0.1828, 0.2145, 0.9836], ["O", 0.4241, 0.655, 0.5921], ["Ta", 0.5275, 0.7614, 0.5986], ["Ta", 0.503, 0.0492, 0.9489], ["O", 0.7567, 0.7958, 0.9521], ["O", 0.4312, 0.8964, 0.7293], ["O", 0.3025, 0.5845, 0.6562], ["O", 0.3106, 0.445, 0.7268], ["O", 0.3611, 0.8386, 0.7932], ["Ta", 0.0221, 0.2829, 0.6845], ["O", 0.8744, 0.1112, 0.5933], ["P", 0.8641, 0.7204, 0.8041], ["O", 0.0212, 0.3839, 0.9644], ["O", 0.485, 0.7105, 0.9467], ["O", 0.1003, 0.5885, 0.9881], ["O", 0.6152, 0.8838, 0.5884], ["Ta", 0.2987, 0.6209, 0.5634], ["O", 0.5838, 0.5709, 0.8827], ["O", 0.1768, 0.6467, 0.9131], ["Ta", 0.6895, 0.4661, 0.8955], ["O", 0.4131, 0.7988, 0.8687], ["O", 0.7083, 0.5125, 0.5381], ["O", 0.1088, 0.0105, 0.9625], ["O", 0.3241, 0.2757, 0.6731], ["O", 0.346, 0.0023, 0.843], ["O", 0.3878, 0.3237, 0.9872], ["O", 0.1244, 0.2015, 0.7107], ["O", 0.9993, 0.1867, 0.6419], ["Ta", 0.4111, 0.9484, 0.5257], ["O", 0.5167, 0.0137, 0.4953], ["O", 0.6899, 0.09, 0.556], ["O", 0.5844, 0.4564, 0.6017], ["O", 0.6125, 0.6965, 0.6383], ["O", 0.8442, 0.1242, 0.5023], ["P", 0.1251, 0.3394, 0.8789], ["O", 0.9233, 0.8104, 0.5043], ["O", 0.9489, 0.5421, 0.4992], ["O", 0.9402, 0.2674, 0.5441], ["O", 0.9178, 0.3469, 0.4759], ["O", 0.4479, 0.8278, 0.5505], ["O", 0.7311, 0.2933, 0.5173], ["O", 0.3586, 0.1324, 0.9478], ["Ta", 0.2908, 0.2693, 0.95], ["Ta", 0.387, 0.3392, 0.547], ["O", 0.9408, 0.7961, 0.8248], ["O", 0.0071, 0.3574, 0.8756], ["O", 0.0924, 0.7078, 0.4903], ["O", 0.8092, 0.4949, 0.8666], ["O", 0.7176, 0.9099, 0.7215], ["Ta", 0.5996, 0.0325, 0.5924], ["P", 0.862, 0.1314, 0.7358], ["O", 0.6862, 0.7024, 0.7211], ["O", 0.2264, 0.4902, 0.8135], ["O", 0.4463, 0.0484, 0.7825], ["O", 0.9281, 0.3965, 0.6682], ["Ta", 0.3135, 0.935, 0.6443], ["O", 0.9835, 0.54, 0.9109], ["O", 0.4685, 0.0344, 0.5678], ["O", 0.4324, 0.9269, 0.9672], ["O", 0.2626, 0.9938, 0.5268], ["O", 0.0464, 0.0235, 0.5179], ["O", 0.2306, 0.4234, 0.958], ["Ta", 0.9628, 0.514, 0.856], ["O", 0.8111, 0.1331, 0.7787], ["O", 0.0915, 0.835, 0.5454], ["O", 0.8718, 0.6072, 0.6906], ["O", 0.9257, 0.0252, 0.7482], ["O", 0.3952, 0.3883, 0.4862], ["O", 0.1316, 0.378, 0.6825], ["O", 0.162, 0.3497, 0.7658], ["O", 0.5856, 0.3647, 0.8683], ["O", 0.4077, 0.6986, 0.7428], ["O", 0.3688, 0.5969, 0.8784], ["Ta", 0.3855, 0.0596, 0.7299], ["P", 0.4517, 0.0526, 0.8274], ["Ta", 0.2305, 0.5907, 0.8588], ["O", 0.1678, 0.3144, 0.8364], ["O", 0.128, 0.7859, 0.962], ["Ta", 0.438, 0.2037, 0.6442], ["O", 0.1649, 0.5448, 0.5541], ["O", 0.7966, 0.8085, 0.6603], ["O", 0.3734, 0.3167, 0.9028], ["O", 0.5382, 0.5576, 0.5069], ["P", 0.8612, 0.0166, 0.7899], ["O", 0.5385, 0.1539, 0.9077], ["O", 0.208, 0.6527, 0.7123], ["O", 0.2884, 0.2505, 0.5248]]}, "structure_after_r2scan": {"lattice_angstrom": [[12.697, 0.0, 0.0], [0.0, 12.697, 0.0], [0.0, 0.0, 34.346]], "sites_fractional": [["Ga", 0.9681, 0.0815, 0.4795], ["In", 0.2662, 0.2695, 0.4631], ["Ga", 0.9653, 0.4844, 0.4526], ["In", 0.2371, 0.7643, 0.4653], ["Ga", 0.471, 0.9696, 0.446], ["In", 0.7522, 0.2703, 0.4535], ["Ga", 0.4594, 0.4876, 0.4648], ["In", 0.7851, 0.7506, 0.4647], ["Sb", 0.1189, 0.3772, 0.4165], ["Sb", 0.3718, 0.1267, 0.4122], ["Sb", 0.0962, 0.8854, 0.4209], ["Sb", 0.3718, 0.6313, 0.4191], ["Sb", 0.5976, 0.3837, 0.4167], ["Sb", 0.8788, 0.127, 0.4129], ["Sb", 0.6266, 0.8595, 0.4174], ["Sb", 0.8825, 0.6288, 0.4078], ["Ga", 0.0039, 0.252, 0.3692], ["In", 0.2365, 0.9882, 0.3705], ["Ga", 0.0125, 0.7587, 0.3686], ["In", 0.2518, 0.5033, 0.3697], ["Ga", 0.4971, 0.2479, 0.3688], ["In", 0.7442, 0.9924, 0.3693], ["Ga", 0.4994, 0.7434, 0.3706], ["In", 0.741, 0.4958, 0.3688], ["Sb", 0.1164, 0.125, 0.3235], ["Sb", 0.3836, 0.375, 0.3235], ["Sb", 0.1164, 0.625, 0.3235], ["Sb", 0.3836, 0.875, 0.3235], ["Sb", 0.6164, 0.125, 0.3235], ["Sb", 0.8836, 0.375, 0.3235], ["Sb", 0.6164, 0.625, 0.3235], ["Sb", 0.8836, 0.875, 0.3235], ["Ga", 0.0, 0.0, 0.2773], ["In", 0.25, 0.25, 0.2773], ["Ga", 0.0, 0.5, 0.2773], ["In", 0.25, 0.75, 0.2773], ["Ga", 0.5, 0.0, 0.2773], ["In", 0.75, 0.25, 0.2773], ["Ga", 0.5, 0.5, 0.2773], ["In", 0.75, 0.75, 0.2773], ["Sb", 0.1164, 0.375, 0.2311], ["Sb", 0.3836, 0.125, 0.2311], ["Sb", 0.1164, 0.875, 0.2311], ["Sb", 0.3836, 0.625, 0.2311], ["Sb", 0.6164, 0.375, 0.2311], ["Sb", 0.8836, 0.125, 0.2311], ["Sb", 0.6164, 0.875, 0.2311], ["Sb", 0.8836, 0.625, 0.2311], ["Ga", 0.0, 0.25, 0.1848], ["In", 0.25, 0.0, 0.1848], ["Ga", 0.0, 0.75, 0.1848], ["In", 0.25, 0.5, 0.1848], ["Ga", 0.5, 0.25, 0.1848], ["In", 0.75, 0.0, 0.1848], ["Ga", 0.5, 0.75, 0.1848], ["In", 0.75, 0.5, 0.1848], ["Sb", 0.1164, 0.125, 0.1386], ["Sb", 0.3836, 0.375, 0.1386], ["Sb", 0.1164, 0.625, 0.1386], ["Sb", 0.3836, 0.875, 0.1386], ["Sb", 0.6164, 0.125, 0.1386], ["Sb", 0.8836, 0.375, 0.1386], ["Sb", 0.6164, 0.625, 0.1386], ["Sb", 0.8836, 0.875, 0.1386], ["Ga", 0.0004, 0.999, 0.0922], ["In", 0.2471, 0.2504, 0.0959], ["Ga", 0.9956, 0.5053, 0.0928], ["In", 0.2527, 0.7479, 0.0919], ["Ga", 0.5046, 0.9941, 0.0905], ["In", 0.7505, 0.2519, 0.0927], ["Ga", 0.4937, 0.511, 0.0938], ["In", 0.7463, 0.7523, 0.088], ["Sb", 0.1077, 0.3687, 0.0526], ["Sb", 0.3764, 0.122, 0.0523], ["Sb", 0.1252, 0.8798, 0.0464], ["Sb", 0.3903, 0.6355, 0.0404], ["Sb", 0.6089, 0.3837, 0.0522], ["Sb", 0.9005, 0.14, 0.047], ["Sb", 0.6251, 0.8854, 0.0364], ["Sb", 0.8804, 0.6205, 0.0413], ["Ga", 0.0214, 0.2417, 0.99], ["In", 0.2333, 0.0324, 0.9959], ["Ga", 0.0458, 0.7171, 0.0052], ["In", 0.2784, 0.4581, 0.0137], ["Ga", 0.5007, 0.25, 0.0073], ["In", 0.7749, 0.0259, 0.9951], ["Ga", 0.4715, 0.7924, 0.9894], ["In", 0.7529, 0.4735, 0.9998], ["O", 0.0253, 0.0488, 0.5909], ["O", 0.9756, 0.1521, 0.9494], ["O", 0.3219, 0.4654, 0.5597], ["O", 0.9958, 0.0067, 0.8994], ["O", 0.1177, 0.8933, 0.8415], ["O", 0.2225, 0.7042, 0.8303], ["O", 0.3001, 0.178, 0.7442], ["O", 0.5529, 0.1469, 0.6199], ["O", 0.7263, 0.7296, 0.8124], ["P", 0.94, 0.0808, 0.6194], ["Ta", 0.9144, 0.5283, 0.6477], ["O", 0.5285, 0.9967, 0.8448], ["O", 0.699, 0.5051, 0.9441], ["O", 0.7851, 0.0929, 0.7016], ["Ta", 0.4763, 0.6775, 0.8927], ["O", 0.5142, 0.3076, 0.5378], ["O", 0.6665, 0.994, 0.6444], ["Ta", 0.6882, 0.792, 0.7591], ["O", 0.1989, 0.9486, 0.6058], ["P", 0.6237, 0.5946, 0.5235], ["Ta", 0.6357, 0.3719, 0.5571], ["O", 0.5932, 0.2884, 0.9651], ["Ta", 0.121, 0.9637, 0.5559], ["O", 0.537, 0.796, 0.7729], ["O", 0.599, 0.7624, 0.8823], ["Ta", 0.1729, 0.6742, 0.6562], ["P", 0.1309, 0.7571, 0.9186], ["O", 0.6722, 0.6531, 0.4898], ["O", 0.2195, 0.8221, 0.9005], ["O", 0.7977, 0.5947, 0.6223], ["O", 0.6096, 0.6618, 0.5596], ["Ta", 0.7249, 0.6524, 0.6672], ["Ta", 0.6956, 0.8522, 0.9078], ["O", 0.0496, 0.3873, 0.5216], ["O", 0.0355, 0.2138, 0.4887], ["Ta", 0.7816, 0.1717, 0.5473], ["Ta", 0.547, 0.462, 0.6531], ["Ta", 0.3245, 0.5697, 0.7105], ["O", 0.2724, 0.9977, 0.6946], ["P", 0.7099, 0.2601, 0.9554], ["O", 0.6038, 0.9573, 0.9308], ["O", 0.7264, 0.3094, 0.9145], ["Ta", 0.078, 0.4863, 0.9458], ["O", 0.0245, 0.7838, 0.8989], ["Ta", 0.4685, 0.2469, 0.8764], ["P", 0.9737, 0.3029, 0.5076], ["O", 0.2021, 0.6904, 0.6014], ["O", 0.8265, 0.8824, 0.8825], ["P", 0.1263, 0.3909, 0.8033], ["O", 0.0127, 0.4265, 0.8084], ["O", 0.2065, 0.8147, 0.6657], ["O", 0.1542, 0.4398, 0.889], ["O", 0.7603, 0.9284, 0.7915], ["O", 0.4634, 0.1167, 0.6959], ["O", 0.3571, 0.0677, 0.633], ["O", 0.0546, 0.5934, 0.8488], ["O", 0.9078, 0.9685, 0.963], ["Ta", 0.7695, 0.9415, 0.6729], ["O", 0.0363, 0.6132, 0.65], ["Ta", 0.2293, 0.2903, 0.716], ["Ta", 0.9746, 0.8932, 0.8626], ["O", 0.4209, 0.1643, 0.8333], ["O", 0.5137, 0.325, 0.663], ["P", 0.42, 0.8005, 0.7576], ["Ta", 0.0001, 0.5261, 0.5475], ["O", 0.8445, 0.7402, 0.7603], ["O", 0.7851, 0.3132, 0.9848], ["O", 0.9572, 0.6736, 0.5562], ["O", 0.5345, 0.0992, 0.9903], ["O", 0.921, 0.0108, 0.8234], ["O", 0.9115, 0.2228, 0.7298], ["P", 0.9869, 0.7596, 0.526], ["O", 0.3769, 0.2696, 0.5963], ["O", 0.7212, 0.286, 0.5853], ["O", 0.2864, 0.6884, 0.5179], ["Ta", 0.2701, 0.8457, 0.8438], ["O", 0.3685, 0.8762, 0.4702], ["O", 0.8748, 0.5976, 0.8146], ["O", 0.6721, 0.4985, 0.6749], ["P", 0.9961, 0.0337, 0.9442], ["O", 0.4587, 0.5387, 0.686], ["O", 0.1501, 0.2488, 0.9067], ["O", 0.7304, 0.1422, 0.9542], ["O", 0.9463, 0.4733, 0.5941], ["O", 0.9068, 0.9914, 0.6474], ["O", 0.4105, 0.8395, 0.6277], ["O", 0.1692, 0.2058, 0.9846], ["O", 0.4074, 0.6431, 0.59], ["Ta", 0.5145, 0.7458, 0.5969], ["Ta", 0.4832, 0.0345, 0.9483], ["O", 0.7308, 0.7845, 0.9498], ["O", 0.4161, 0.8862, 0.7266], ["O", 0.2872, 0.5761, 0.6559], ["O", 0.2958, 0.4334, 0.7269], ["O", 0.3429, 0.8286, 0.7905], ["Ta", 0.0075, 0.2737, 0.6845], ["O", 0.8431, 0.1185, 0.5981], ["P", 0.846, 0.7102, 0.804], ["O", 0.0066, 0.3732, 0.965], ["O", 0.4642, 0.7052, 0.9448], ["O", 0.0837, 0.5796, 0.9867], ["O", 0.6034, 0.8692, 0.5937], ["Ta", 0.2786, 0.6136, 0.5625], ["O", 0.5636, 0.555, 0.8857], ["O", 0.1582, 0.6373, 0.9116], ["Ta", 0.6723, 0.4503, 0.8962], ["O", 0.3934, 0.787, 0.8664], ["O", 0.6978, 0.4979, 0.5341], ["O", 0.1053, 0.0019, 0.9584], ["O", 0.3098, 0.2626, 0.6729], ["O", 0.3279, 0.9906, 0.8403], ["O", 0.3737, 0.3164, 0.9863], ["O", 0.1095, 0.1924, 0.7114], ["O", 0.9848, 0.175, 0.6433], ["Ta", 0.405, 0.9238, 0.524], ["O", 0.5025, 0.0078, 0.4965], ["O", 0.6705, 0.0699, 0.5551], ["O", 0.5674, 0.4487, 0.5973], ["O", 0.5903, 0.6722, 0.6382], ["O", 0.8484, 0.0889, 0.5107], ["P", 0.1074, 0.3286, 0.8788], ["O", 0.8869, 0.8087, 0.5089], ["O", 0.9316, 0.5443, 0.499], ["O", 0.909, 0.2681, 0.5428], ["O", 0.8986, 0.3509, 0.4753], ["O", 0.4606, 0.8049, 0.545], ["O", 0.7086, 0.2681, 0.513], ["O", 0.3375, 0.1189, 0.9496], ["Ta", 0.2733, 0.261, 0.9502], ["Ta", 0.3653, 0.3311, 0.5453], ["O", 0.9226, 0.7852, 0.825], ["O", 0.9893, 0.3461, 0.8758], ["O", 0.0685, 0.727, 0.4969], ["O", 0.7904, 0.4796, 0.8661], ["O", 0.7089, 0.9008, 0.7211], ["Ta", 0.5818, 0.0184, 0.5929], ["P", 0.8508, 0.1224, 0.7359], ["O", 0.6691, 0.6948, 0.7202], ["O", 0.2074, 0.478, 0.8131], ["O", 0.4349, 0.0348, 0.7809], ["O", 0.9148, 0.3898, 0.6704], ["Ta", 0.2975, 0.9273, 0.6443], ["O", 0.9653, 0.5272, 0.9102], ["O", 0.4515, 0.0092, 0.5687], ["O", 0.4074, 0.9163, 0.9695], ["O", 0.2535, 0.9415, 0.5327], ["O", 0.0643, 0.0178, 0.5108], ["O", 0.2153, 0.4141, 0.9572], ["Ta", 0.9433, 0.5009, 0.8558], ["O", 0.7958, 0.1239, 0.7782], ["O", 0.0402, 0.8417, 0.5553], ["O", 0.8518, 0.5978, 0.6913], ["O", 0.913, 0.0163, 0.7493], ["O", 0.3739, 0.3857, 0.4862], ["O", 0.1194, 0.3665, 0.6814], ["O", 0.1446, 0.3384, 0.7654], ["O", 0.5676, 0.3505, 0.8692], ["O", 0.3932, 0.6891, 0.7414], ["O", 0.3481, 0.5866, 0.8769], ["Ta", 0.3732, 0.0534, 0.7287], ["P", 0.4347, 0.0403, 0.8257], ["Ta", 0.2092, 0.581, 0.8574], ["O", 0.1494, 0.3028, 0.8363], ["O", 0.1207, 0.7752, 0.9619], ["Ta", 0.4253, 0.1975, 0.6421], ["O", 0.1398, 0.5505, 0.5518], ["O", 0.7748, 0.7988, 0.6588], ["O", 0.3538, 0.3007, 0.9019], ["O", 0.5189, 0.5421, 0.5111], ["P", 0.845, 0.0082, 0.7902], ["O", 0.5145, 0.1436, 0.9081], ["O", 0.1926, 0.6397, 0.7123], ["O", 0.2706, 0.239, 0.5232]]}, "definitions": "The barrier for holes is the channel's valence edge less the insulator's, and that for electrons is the insulator's conduction edge less the channel's. By our own rule, the glass's valence edge passes over one filled level for every 20 anions, which in oxides usually puts it 0.2 to 0.7 eV under the highest, and with nitrogen can put it further. Its conduction edge passes over up to as many empty levels that are spread over fewer than ten atoms.", "notes_on_the_results": {"caveats": ["The channel has next to no gap in this calculation, and any that the real one has would lower the barrier for electrons."]}, "run_times": ["r²SCAN and HSE06 on the channel's crystal in our DFT code (8 atoms): 296 s on 16 vCPUs (Intel Xeon).", "melt, quench and vibrations of the glass with PET-MAD, 6 runs (105 atoms): 1,186 to 1,490 s each on 4 vCPUs (Intel Xeon).", "r²SCAN relaxation of the glass in our DFT code, 6 runs (105 atoms): 248 to 983 s each on 16 vCPUs (AMD EPYC, Intel Xeon).", "levels of the glass in our DFT code, once with HSE06 and twice with dielectric-dependent PBE0, 6 runs (105 atoms): 275 to 430 s each on 16 vCPUs (AMD EPYC, Intel Xeon).", "melt and quench of the insulator on the channel with PET-MAD, 10 runs (261 atoms): 1,205 to 3,281 s each on 16 vCPUs (AMD EPYC).", "r²SCAN relaxation of the stack in our DFT code, 10 runs (261 atoms): 444 to 1,252 s each on 16 vCPUs (AMD EPYC, Intel Xeon)."]}